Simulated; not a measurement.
{"series": "Mo(CO)3*, on the clean faces of conductors", "what_changes": "the face", "about": "These values are gathered from the members' own records, and the series may have further members that aren't given here. A pair of members is compared in the methods that have both. The methods disagree on it if two put it in opposite orders, each by more than any stated margin, and it's otherwise too close to tell if one is within that margin. Signs are counted likewise. A percentage is null where the mean size is within the margin. Agreement between methods doesn't show that they're right.", "quantities": [{"quantity": "the energy of Mo(solid) + 3 CH4(g) + 3 H2O(g) → Mo(CO)3* + 9 H2(g), in eV", "methods_and_checks": ["Plane-wave PAW DFT. rev-vdW-DF2 made the structures and vibrations, from starts that learned potentials proposed, and r²SCAN+rVV10, optB88-vdW and RPBE are single points on those structures. optB88-vdW is close kin to rev-vdW-DF2, so their agreement shows little, and RPBE has no dispersion, so it binds large fragments too weakly. A star marks what is adsorbed. Each fragment is alone in its cell on a clean face, where a film that grows is crowded and rough. Energies are electronic, with no zero-point energy unless they say so. Against 9 binding energies of H, O and small molecules on Ru, Rh and Ir, derived from measurements, the mean absolute error was 0.33 eV (29% of the mean size) in rev-vdW-DF2, 0.49 (43%) in r²SCAN+rVV10, 0.33 (29%) in optB88-vdW and 0.29 (25%) in RPBE. In rev-vdW-DF2, all of them were too strong. RPBE's error is mostly that of NH₃ and two alkanes, which it binds too weakly or not at all. In rev-vdW-DF2, 7 differences between them of over 0.2 eV (0.61 on average) were 25% off, and 100% had the right sign. So rev-vdW-DF2 missed our pass mark (0.2 eV and 25%, with differences under 50% off and 85% right in sign). Trends between faces are barely tested. No measured case had a halogen, a precursor or a large ligand, or was on Mo or a compound. In all 26 whole reactions that were checked against tabulated enthalpies (of metal halides, carbonyls and RuO₄), all four methods put the way from the gaseous precursor to the film too far uphill, by a mean 1.6 to 1.9 eV a molecule (47% to 57% of the mean size). Their spread doesn't show this error, and how it's shared among the steps is unknown."], "members": [{"member": "Mo(110)", "rev-vdW-DF2": 2.4, "r²SCAN+rVV10": 2.81, "optB88-vdW": 2.27, "RPBE": 4.09}, {"member": "Mo(111)", "rev-vdW-DF2": 2.64, "r²SCAN+rVV10": 3.15, "optB88-vdW": 2.37, "RPBE": 3.57}, {"member": "Mo(321)", "rev-vdW-DF2": 1.81, "r²SCAN+rVV10": 2.05, "optB88-vdW": 1.78, "RPBE": 3.76}, {"member": "Mo₃Si(110)", "rev-vdW-DF2": 3.93, "r²SCAN+rVV10": 4.68, "optB88-vdW": 3.63, "RPBE": 4.83}, {"member": "Mo₅Si₃(110)", "rev-vdW-DF2": 4.24, "r²SCAN+rVV10": 4.93, "optB88-vdW": 3.99, "RPBE": 5.3}, {"member": "hexagonal MoSi₂(10-11)", "rev-vdW-DF2": 3.91, "r²SCAN+rVV10": 4.58, "optB88-vdW": 3.6, "RPBE": 4.74}, {"member": "tetragonal MoSi₂(110)", "rev-vdW-DF2": 4.26, "r²SCAN+rVV10": 4.96, "optB88-vdW": 3.95, "RPBE": 5.34}, {"member": "tetragonal MoSi₂(112)", "rev-vdW-DF2": 3.74, "r²SCAN+rVV10": 4.42, "optB88-vdW": 3.49, "RPBE": 4.59}, {"member": "β-Mo₂N(001)", "note": "It has a ligand that touches its Mo only by another atom than the usual C, which is 2.81 Å away. In DFT 1 of its 5 starts didn't stay whole, and the lowest of those became Mo(CO)2* + CO*, so this minimum may be a high and short-lived one, whose energy is no guide to how strongly the face binds it.", "r²SCAN+rVV10": 4.4, "optB88-vdW": 3.66, "RPBE": 5.9}]}]}